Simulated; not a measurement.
{"formula": "Sr2AgGe2", "space_group": "C2/m", "property": "orbital make-up of the electronic states", "method": {"name": "r²SCAN, with Löwdin's projections of the states", "program": "our DFT code", "known_error": "In our tests on 61 crystals, our DFT code and VASP agreed within 0.05 eV on a centre and 1 point on a share nine times in ten, but another choice of orbitals often changes a share by 10 to 60% of itself, and typically moves a centre by 0.1 eV, or by 0.3 for an early metal's d and 0.7 for a metal's p."}, "notes": ["Our DFT code projects the states on free atoms' orbitals, made orthogonal by Löwdin's method, and our own script averages over energy, so counts and shares are approximate.", "A shell's centre is the mean energy of the middle 80% of its filled states, over all its element's atoms, and its marks are the means around their 10% and 90% points. Its count includes its share of the bonds, so a formally empty shell has one too.", "Energies are from the Fermi level, and states are counted down to −12 eV, or −17 for Ge 4s and Ge 4p. A shell may have gaps between its marks, so its centre is a mean and needn't be a level. Weight in a distant band can pull a mark far out, and the centre too.", "Densities of states are of both spins, and are converged to about 5%, except beside narrow peaks and in dips. Those at the Fermi level are averaged over about 0.1 eV, so beside a steep edge they take in its tail.", "The rest of the states lies in shells that aren't named, such as most elements' outer s, or in no orbital, as between the atoms. Most metals' empty p shells aren't projected on, so their neighbours' counts and shares take in part of that weight.", "The empty d shell of Sr is projected on for the shares, and not for the counts.", "The d shell of Sr is wide enough to take in part of the neighbours' states, so its weight at the Fermi level can be too high."], "structure": {"cell": {"a": 11.471, "b": 4.628, "c": 11.446, "beta": 118.39}, "sites": [["Sr", "4i", 0.0931, 0, 0.3981], ["Sr", "4i", 0.293, 0, 0.8433], ["Ag", "4i", 0.4228, 0, 0.1758], ["Ge", "4i", 0.0503, 0, 0.9269], ["Ge", "4i", 0.3852, 0, 0.393]], "relaxed_in": "r²SCAN", "starting_structure": "a calculated one from the Alexandria database"}, "values": {"filled_shells": {"Ag 4d": {"electrons_per_atom": 9.8, "centre_eV": -5.01, "lower_mark_eV": -5.4, "upper_mark_eV": -4.5}, "Ge 4s": {"electrons_per_atom": 1.6, "centre_eV": -8.12, "lower_mark_eV": -9.8, "upper_mark_eV": -4.3}, "Ge 4p": {"electrons_per_atom": 3.6, "centre_eV": -1.85, "lower_mark_eV": -5.0, "upper_mark_eV": -0.4}}, "states_at_the_fermi_level_per_eV_per_atom": 0.41, "mean_states_per_eV_per_atom_in_ranges_from_the_fermi_level": {"−1.5 to 0 eV": 0.57, "−0.3 to 0 eV": 0.47, "0 to 0.3 eV": 0.33, "0 to 1.5 eV": 0.37}, "shares_at_the_fermi_level_percent": {"Ge 4p": 54, "Sr 4d": 34, "Ag 4d": 3, "Ge 4s": 1, "the rest": 7}, "states_at_the_fermi_level_per_eV_per_atom_of_its_element": {"Sr 4d": 0.35, "Ag 4d": 0.065, "Ge 4s": 0.009, "Ge 4p": 0.55}}, "ground_state": {"method": "r²SCAN", "program": "our DFT code", "energy_above_hull_meV_per_atom": 12, "magnetic_order": "none"}, "notes_on_the_results": {"notes": ["Within 1.5 eV of the Fermi level the density of states, per eV and atom and averaged over about 0.1 eV, is highest (0.83) at −1.30 eV. It stays above half of that from −2.12 to −0.03 eV, which reaches beyond those 1.5 eV. Within 1.5 eV of the Fermi level it is lowest (0.12) at +0.75 eV."]}, "run_times": {"this_property": ["Our DFT code, r²SCAN single point with density of states, 2 runs (10 atoms, 9×9×9 k-mesh, 16×16×16 k-mesh for the density of states): 2.4 to 2.8 min each on 16 vCPUs (AMD EPYC).", "Of these, the runs added for the analysis of the shells (methods run: r²SCAN) used 45 vCPU-minutes.", "Of these, the runs added for the analysis of the Fermi level (methods run: r²SCAN) used 38 vCPU-minutes.", "A calculation may also rest on runs that weren't added for it."]}}